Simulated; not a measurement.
{"formula": "GdRuO3", "space_group": "Pnma", "property": "band gap and magnetic moments under pressure", "method": {"name": "r²SCAN, from cells of slightly less and more volume with the shape and atoms relaxed, at 0 K", "program": "dft", "known_error": "In our tests of r²SCAN on nine mostly stiff crystals without moments, the gap's dE/d ln V was on average 1.0 eV from the measured one and its dE/dP 7 meV per GPa, though a soft crystal's error per GPa can be many times that, and those tests say nothing of a magnet's slopes."}, "notes": ["The remaining notes are on the crystal's structure and ground state.", "r²SCAN can choose the wrong magnetic order, or give one to a crystal that really has none."], "caution": "The crystal's structure or ground state is in some doubt; see the notes after the results.", "values": {"gap_slope_with_pressure_meV_per_GPa": -7.1, "gap_slope_with_log_volume_eV": 1.41, "least_direct_gap_slope_with_log_volume_eV": 1.37, "log_moment_slope_with_log_volume": 0.09, "hydrostatic_bulk_modulus_GPa": 197}, "structure": {"cell": {"a": 5.944, "b": 7.57, "c": 5.205}, "sites": [["Gd", "4c", 0.0794, 0.25, 0.4679], ["Ru", "4a", 0, 0, 0], ["O", "4c", 0.4464, 0.25, 0.6222], ["O", "8d", 0.1898, 0.555, 0.6795]], "relaxed_in": "r²SCAN", "starting_structure": "a guess, made by putting other elements into another crystal's structure, and relaxing or resizing it with learned potentials"}, "ground_state": {"method": "r²SCAN", "program": "dft", "energy_above_hull_meV_per_atom": 65, "band_gap_eV": 0.28, "magnetic_order": "antiferromagnetic", "kind_of_order_is_decided_in_this_method": false}, "notes_on_the_results": {"notes": ["With 1% less and more volume (steps of 0.01 in ln V), and the shape and atoms relaxed, in the same magnetic order, the pressure changes by +2.02 and −1.93 GPa, which is a bulk modulus of 197 GPa. Each 1% of volume changes a by 0.10%, b by 0.36% and c by 0.54%.", "The r²SCAN gap changes by −14 meV when squeezed and by +14 meV when stretched, so dE/d ln V is 1.41 eV and dE/dP is −7.1 meV per GPa.", "The least direct gap changes by −13 meV when squeezed and by +14 meV when stretched, so its dE/d ln V is 1.37 eV and its dE/dP is −7.0 meV per GPa.", "The integral of the spin density's size, which is 1.59 μB per atom, changes by −0.09% when squeezed and by +0.09% when stretched, so d ln m/d ln V is 0.09.", "The remaining notes are on the crystal's structure and ground state.", "The magnetic order is undecided, since the lowest states are too close to rank with confidence.", "In its magnetic order, a distortion shifts atoms by up to 0.01 Å, which is averaged out in the structure that is given.", "Without a U, the gap in r²SCAN of a compound with moments on an open d shell can be several times too narrow.", "The ground state leaves out spin–orbit coupling, which is strong on Ru, and can change or remove the moments, and with them the order and any gap."]}, "run_times": {"this_property": ["r²SCAN relaxation in a fixed cell, 8 runs (20 atoms, 160 k-points, spin-polarised): from 26 s (1 step) to 2.1 min (4 steps) on 16 vCPUs (AMD EPYC), summing to 9.8 min.", "r²SCAN single point with band energies, 3 runs (20 atoms, 160 k-points, spin-polarised): from 72 s (bands at 169 k-points) to 89 s (bands at 185 k-points) on 16 vCPUs (AMD EPYC), summing to 4.0 min.", "Together these used 3.7 vCPU-hours."]}}